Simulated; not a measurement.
{"formula": "PtTe", "space_group": "R-3m", "property": "the elastic constants, and the bulk, shear and Young's moduli, in a hybrid", "method": {"name": "small strains in a hybrid, starting from the crystal as relaxed in HSEsol", "program": "dft", "run_in": "HSEsol", "as_run": ["The DFT code strained the relaxed crystal in HSEsol. Its stresses are corrected for a coarse k-mesh by runs of r²SCAN. r²SCAN has next to no gap there, so a second coarse mesh checks that correction."], "by_quantity": ["bulk modulus: HSEsol, Hill's mean"], "in_general": "The crystal is strained slightly along each independent direction, in the hybrid that relaxed it and its own magnetic order. Each cell's atoms are relaxed on a coarse k-mesh, and r²SCAN's change of stress on a fine one corrects for that, except in a magnetic or correlated insulator, or where a strain nearly closes r²SCAN's gap. The moduli are Hill's means at 0 K. The DFT code relaxes the crystal and each strained cell's atoms, and gives the stresses. Our own scripts combine them and fit the constants.", "caveats": ["Those differ slightly, which adds to the error of any difference between the runs, and can by itself fail a check."]}, "structure": {"cell": {"a": 3.946, "c": 19.745}, "sites": [["Pt", "6c", 0, 0, 0.1302], ["Te", "6c", 0, 0, 0.4023]], "relaxed_in": "HSEsol", "starting_structure": "a measured one from the Crystallography Open Database"}, "values": {"bulk_modulus_in_GPa": 75, "shear_modulus_in_GPa": 31, "Young's_modulus_in_GPa": 81}, "notes_on_the_results": {"notes": ["The DFT code strained the relaxed crystal in HSEsol. Its stresses are corrected for a coarse k-mesh by runs of r²SCAN. r²SCAN has next to no gap there, so a second coarse mesh checks that correction.", "Elastic constants in GPa (atoms relaxed under strains of about 2%, x along a and y in the plane of a and b): C₁₁ = 153, C₁₂ = 79.9, C₁₃ = 49.1, C₃₃ = 77.1, C₄₄ = 33.2, C₁₄ = 16.1.", "A polycrystal, by Hill's mean: bulk modulus 75.5 GPa, shear modulus 30.7 GPa, Young's modulus 81.0 GPa, Poisson's ratio 0.32.", "With 400 k-points on the coarse mesh in place of 256, the bulk and shear moduli are 75.6 and 30.3 GPa, and single strains' stiffnesses move by up to 2%.", "Held at HSEsol's lattice and not its own, and with its atoms relaxed, r²SCAN gives a bulk modulus of 88.2 GPa and a shear modulus of 32.5 GPa."], "on_the_method": {"caveats": ["With 400 k-points on the coarse mesh in place of 256, the bulk and shear moduli are 75.6 and 30.3 GPa, and single strains' stiffnesses move by up to 2%."]}}, "run_times": {"this_calculation": ["r²SCAN relaxation in a fixed cell for the elastic constants, 5 runs (4 atoms, 19×19×19 k-mesh): from 83 s to 3.1 min (both of those: 5 steps) on 16 vCPUs, summing to 10 min.", "HSEsol relaxation in a fixed cell for the elastic constants, 4 runs (4 atoms, 256 k-points): from 2.3 min (4 steps) to 4.0 min (5 steps) on 16 vCPUs, summing to 13 min.", "r²SCAN single point for the elastic constants, 8 runs (4 atoms): from 6 s to 12 s (both of those: 400 k-points) on 4 vCPUs (AMD EPYC), summing to 78 s.", "r²SCAN single point for the elastic constants, 4 runs (4 atoms, 19×19×19 k-mesh): 15 to 44 s each on 16 vCPUs, summing to 1.8 min.", "HSEsol single point for the elastic constants, 4 runs (4 atoms, 400 k-points): 70 s to 2.5 min each on 16 vCPUs, summing to 7.7 min.", "Together these used 8.8 vCPU-hours."]}}